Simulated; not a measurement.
{"formula": "MoSe2", "space_group": "P-6m2", "property": "piezoelectric response", "method": {"name": "r²SCAN+rVV10, from the Berry phases and stresses of strained cells, the Born charges and the vibrations at Γ, at 0 K, with the response to a field in r²SCAN", "program": "dft", "known_error": "In our tests of r²SCAN on three crystals like wurtzite, d₃₃ was 2 to 20% from the measured one, and a soft crystal's coefficients, or those whose electrons' and atoms' parts largely cancel, can be much further off."}, "notes": ["The coefficients are the independent ones of one domain, in Voigt's notation, with x along a and y in the plane of a and b. e is for a held strain, and d for a free crystal. Both change sign in the inverted crystal."], "caution": "Some of these results are doubtful; see the notes after them.", "values": {"largest_longitudinal_e_C_per_m2": null, "largest_longitudinal_d_pC_per_N": null, "largest_shear_d_pC_per_N": null, "size_of_hydrostatic_d_pC_per_N": null, "largest_longitudinal_g_mV_m_per_N": null, "largest_thickness_coupling_k2_percent": null, "largest_shear_thickness_coupling_k2_percent": null, "largest_clamped_film_e31f_C_per_m2": null, "largest_harvesting_figure_GPa": null, "e_C_per_m2": null, "d_pC_per_N": null}, "structure": {"cell": {"a": 3.304, "c": 20.25}, "sites": [["Mo", "1a", 0, 0, 0], ["Mo", "2h", "1/3", "2/3", 0.3233], ["Se", "2g", 0, 0, 0.2414], ["Se", "2g", 0, 0, 0.4051], ["Se", "2h", "1/3", "2/3", 0.0819]], "relaxed_in": "r²SCAN+rVV10", "starting_structure": "a calculated one from the Alexandria database"}, "ground_state": {"method": "r²SCAN+rVV10", "program": "dft", "energy_above_hull_meV_per_atom": 8, "magnetic_order": "none"}, "notes_on_the_results": {"notes": ["No reliable coefficients were found. With the atoms free, the lowest eigenvalue of the elastic constants, which counts a shear's constant twice, is −344.7 GPa, and still −13.1 GPa with the vibrations and strains stiffened by their likely error, so in this method the structure is mechanically unstable. The lowest eigenvalue belongs to the strain ε₄, with x along a and y in the plane of a and b. What the strained cells gave in r²SCAN+rVV10 follows. Those numbers are for a cell that is held in this shape, and don't count as results. Elastic constants, with the atoms free and no field: C₁₁ = 180, C₁₂ = 43.7, C₁₃ = 8.9, C₃₃ = 42.4 and C₄₄ = −172 GPa. Piezoelectric stress coefficient, with x along a and y in the plane of a and b: e₂₂ = 0.17 C/m².", "The lowest vibration at Γ, at 4 cm⁻¹, is too near zero to tell whether the crystal would distort.", "The remaining notes are on the crystal's structure and ground state.", "The crystal lies 8 meV per atom above another structure of this formula, one from the Materials Project in space group R3m.", "At its size, the gap in r²SCAN+rVV10 is typically 20 to 40% too narrow, by our tests, and can be under half the real one."]}, "run_times": {"this_property": ["r²SCAN+rVV10 finite-difference Γ-point phonons with their ground state (9 atoms, 128 k-points): 63 s on 16 vCPUs (AMD EPYC).", "r²SCAN DFPT permittivity and Born charges with their ground state (9 atoms, 128 k-points, further k-points of its own for the field's response): 21 s on 16 vCPUs (AMD EPYC).", "r²SCAN+rVV10 single point with Berry-phase polarisation, 5 runs (9 atoms, 200 k-points): 65 s to 2.0 min each on 4 vCPUs (AMD EPYC), summing to 7.2 min.", "Together these used 51 vCPU-minutes."]}}